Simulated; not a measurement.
{"formula": "Ba2MoO3F4", "space_group": "Cc", "property": "band gap under pressure", "method": {"name": "r²SCAN, from cells of slightly less and more volume with the shape and atoms relaxed, at 0 K", "program": "dft", "known_error": "In our tests of r²SCAN on nine mostly stiff crystals without moments, the gap's dE/d ln V was on average 1.0 eV from the measured one and its dE/dP 7 meV per GPa, though a soft crystal's error per GPa can be many times that."}, "notes": ["The remaining notes are on the crystal's structure and ground state.", "In a wide-gap oxide of Ti, V, Nb, Ta, Mo or W, the gap in r²SCAN is typically 0 to 15% below the measured edge of absorption, by our tests."], "caution": "Some of these results are doubtful; see the notes after them.", "structure": {"cell": {"a": 11.421, "b": 9.428, "c": 7.198, "beta": 126.12}, "sites": [["Ba", "4a", 0, 0.1163, 0], ["Ba", "4a", 0.2072, 0.3214, 0.6803], ["Mo", "4a", 0.3839, 0.0343, 0.5581], ["O", "4a", 0.0587, 0.4085, 0.1787], ["O", "4a", 0.2834, 0.1823, 0.394], ["O", "4a", 0.3688, 0.061, 0.795], ["F", "4a", 0.0011, 0.1519, 0.3771], ["F", "4a", 0.1858, 0.0817, 0.8896], ["F", "4a", 0.3176, 0.464, 0.059], ["F", "4a", 0.4613, 0.1675, 0.1899]], "relaxed_in": "r²SCAN", "starting_structure": "a calculated one from the Materials Project"}, "values": {"gap_slope_with_pressure_meV_per_GPa": 9.2, "gap_slope_with_log_volume_eV": -0.58, "least_direct_gap_slope_with_log_volume_eV": -0.58, "hydrostatic_bulk_modulus_GPa": 63.2}, "ground_state": {"method": "r²SCAN", "program": "dft", "energy_above_hull_meV_per_atom": 0, "band_gap_eV": 3.64, "magnetic_order": "none"}, "notes_on_the_results": {"notes": ["With 2% less and more volume (steps of 0.02 in ln V), and the shape and atoms relaxed, the pressure changes by +1.34 and −1.19 GPa, which is a bulk modulus of 63.2 GPa. Each 1% of volume changes a by 0.39%, b by 0.33% and c by 0.22%, and the angles too.", "The r²SCAN gap changes by +12 meV when squeezed and by −11 meV when stretched, so dE/d ln V is −0.58 eV and dE/dP is 9.2 meV per GPa.", "The gap stays direct, so the least direct gap has nearly the same slope.", "A slope of under 1 eV in the volume is within the method's error, so even its sign is unsure."]}, "run_times": {"this_property": ["r²SCAN relaxation in a fixed cell, 7 runs (20 atoms, 140 k-points): from 27 s (2 steps) to 57 s (6 steps) on 16 vCPUs (AMD EPYC), summing to 4.8 min.", "r²SCAN single point with band energies, 3 runs (20 atoms, 32 k-points, bands at 48 k-points): 15 to 17 s each on 16 vCPUs (AMD EPYC), summing to 48 s.", "Together these used 90 vCPU-minutes."]}}